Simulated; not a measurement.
{"formula": "FeTiIrO6", "space_group": "P-31c", "property": "band gap", "method": {"name": "HSE06, without phonons or spin–orbit coupling", "program": "dft", "known_error": "In our tests HSE06 and r²SCAN disagreed on which magnets are half-metals, as on Co₂MnSi and Co₂FeSi, and we have no test of one spin's gap against measurement."}, "notes": ["HSE06 exaggerates a metal's splitting of the spins, and can make a half-metal of one that really has no such gap, or no moments.", "The calculation keeps the crystal's symmetry, so it could miss a gap that needs orbitals or charges to order, or atoms to pair.", "Spin–orbit coupling, which is left out, can open a gap in a partly filled 4d or 5d shell.", "An atomic sphere holds only a third to three quarters of a 4d or 5d ion's spin.", "The remaining notes are on the crystal's structure and ground state.", "The magnetic orders were compared without spin–orbit coupling, which is strong on Ir, and can change which is lowest.", "r²SCAN+U can choose the wrong magnetic order, or give one to a crystal that really has none."], "caution": "The crystal's structure or ground state is in some doubt; see the notes after the results.", "structure": {"cell": {"a": 4.965, "c": 8.809}, "sites": [["Fe", "2b", 0, 0, 0], ["Ti", "2c", "1/3", "2/3", 0.25], ["Ir", "2d", "2/3", "1/3", 0.25], ["O", "12i", 0.001, 0.3392, 0.1286]], "relaxed_in": "r²SCAN+U (U = 2.5 eV on Fe and 1.4 eV on Ti)", "starting_structure": "a calculated one from the Alexandria database"}, "values": {"band_gap_eV": 0.0, "gap_of_one_spin_eV": 2.58, "sizes_of_the_largest_moments_within_atomic_spheres_μB": {"Fe": 4.04, "Ir": 0.76}}, "ground_state": {"method": "r²SCAN+U", "program": "dft", "energy_above_hull_meV_per_atom": 97, "band_gap_eV": 0.0, "band_gap_with_spin_orbit_eV": 0.0, "magnetic_order": "ferrimagnetic"}, "notes_on_the_results": {"notes": ["It is a half-metal in HSE06: the minority spin has a gap of 2.58 eV, with the Fermi level about 1.0 eV above the gap's lower edge.", "In r²SCAN+U it is a half-metal too.", "The remaining notes are on the crystal's structure and ground state.", "The Ir ions lie on a symmetry axis and, by a rough count from the net moment, may have their d level partly filled, and no run started from a Jahn–Teller distortion that alternates from ion to ion. So r²SCAN+U could have missed a gap that needs such a distortion, or an order of the orbitals or charges.", "The crystal comes out as a metal with its U, which suits insulators: a U favours moments, and an order of charges or orbitals that would open a gap can be missed.", "Spin–orbit coupling takes the ground state's density of states at the Fermi level from 0.31 to 0.19 per eV per atom."]}, "run_times": {"this_property": ["HSE06 single point with band energies, 2 runs (18 atoms, 75 k-points, bands at 12 k-points, spin-polarised): 5.3 to 5.8 min each on 16 vCPUs (AMD EPYC).", "PBEsol+U single point, 5 runs (18 atoms, 18 k-points, spin-polarised): 6 to 11 s each on 4 vCPUs (AMD EPYC), summing to 40 s.", "PBEsol+U search for the lowest filling of the orbitals (18 atoms, 18 k-points, spin-polarised, light settings): 31 s on 4 vCPUs (AMD EPYC).", "Together these used 3.0 vCPU-hours."]}}